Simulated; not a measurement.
{"formula": "CaNiGe", "space_group": "P4/nmm", "property": "phonon spectrum", "method": {"name": "harmonic phonons by finite displacements in r²SCAN", "program": "The DFT code for the forces and phonopy 4.13 for the interpolation, with our own scripts for the force constants and sums", "known_error": "In our tests on crystals that r²SCAN makes metals without moments, the entropy at 298 K was typically 2% from the measured one and at worst 13% too low (13 crystals), the highest optical frequency at Γ, without any longitudinal shift, typically 4% and at worst 14% (14), and the zone's boundary wasn't tested."}, "notes": ["The force constants are from frozen waves at 8 distinct wavevectors, on a superlattice that is at least 11 Å across.", "The electrons are smeared by 0.15 eV, which weakens any anomaly that comes from the Fermi surface.", "The sums over the modes are given whether or not the crystal survives to each temperature, and leave out anharmonicity, thermal expansion and the electrons' part.", "The k-points can move a metal's low modes far: in our tests a denser mesh raised one by half in one metal, and made a large imaginary one real in another.", "An instability that the Fermi surface causes between the calculated wavevectors could be missed, as could a weak one to a uniform strain.", "The Debye temperature is that of a Debye spectrum with the same mean frequency, and can lie far from the usual one, which rests on the sound waves.", "The dispersion's lines are in the reciprocal axes of the conventional cell, and run from Γ up to the wave that doubles the primitive cell. A point with * is interpolated, which is least sure for the lowest branches, and can make a real mode imaginary.", "The remaining notes are on the crystal's structure and ground state.", "A real form can lie above another if it is made at high pressure or temperature. DFT can also misrank two forms, as r²SCAN puts rutile above anatase, and hcp Co above bcc."], "structure": {"origin_choice": 2, "cell": {"a": 4.16, "c": 6.609}, "sites": [["Ca", "2c", 0.25, 0.25, 0.3203], ["Ni", "2a", 0.75, 0.25, 0], ["Ge", "2c", 0.25, 0.25, 0.816]], "relaxed_in": "r²SCAN", "starting_structure": "a calculated one from the Materials Project"}, "values": {"has_imaginary_modes": false, "highest_frequency_cm-1": 232, "optical_frequencies_at_gamma_cm-1": [78, 78, 160, 163, 163, 169, 176, 176, 185, 207, 214, 225, 225, 227, 227], "frequencies_at_zone_boundary_cm-1": {"Z": [50, 50, 70, 70, 75, 140, 140, 153, 159, 166, 188, 188, 196, 219, 221, 221, 227, 227], "X": [56, 56, 81, 81, 127, 127, 144, 144, 178, 178, 189, 189, 199, 199, 211, 211, 225, 225], "R": [58, 58, 81, 81, 119, 119, 152, 152, 177, 177, 188, 188, 201, 201, 212, 212, 220, 220], "A": [80, 80, 105, 105, 125, 125, 160, 160, 165, 165, 171, 171, 213, 213, 219, 219, 232, 232], "M": [92, 92, 104, 104, 132, 132, 152, 152, 166, 166, 169, 169, 217, 217, 223, 223, 224, 224]}, "dispersion_cm-1": {"(ζ, 0, 0)": {"ζ = 0": [0, 0, 0, 78, 78, 160, 163, 163, 169, 176, 176, 185, 207, 214, 225, 225, 227, 227], "ζ = 1/8*": [22, 29, 51, 76, 80, 155, 156, 163, 164, 175, 176, 191, 209, 213, 223, 223, 225, 226], "ζ = 1/4*": [40, 52, 71, 88, 91, 146, 147, 155, 167, 170, 174, 199, 208, 211, 220, 221, 223, 223], "ζ = 3/8*": [50, 63, 66, 97, 106, 141, 143, 151, 167, 174, 175, 200, 203, 207, 214, 214, 221, 226], "ζ = 1/2": [56, 56, 81, 81, 127, 127, 144, 144, 178, 178, 189, 189, 199, 199, 211, 211, 225, 225]}, "(ζ, ζ, 0)": {"ζ = 0": [0, 0, 0, 78, 78, 160, 163, 163, 169, 176, 176, 185, 207, 214, 225, 225, 227, 227], "ζ = 1/8*": [40, 48, 57, 73, 85, 153, 155, 159, 162, 172, 178, 194, 209, 212, 220, 222, 224, 227], "ζ = 1/4": [66, 79, 86, 86, 96, 138, 152, 155, 161, 178, 178, 188, 205, 207, 213, 222, 224, 229], "ζ = 3/8*": [80, 88, 104, 106, 127, 129, 147, 153, 163, 168, 172, 184, 207, 210, 218, 224, 226, 227], "ζ = 1/2": [92, 92, 104, 104, 132, 132, 152, 152, 166, 166, 169, 169, 217, 217, 223, 223, 224, 224]}, "(0, 0, ζ)": {"ζ = 0": [0, 0, 0, 78, 78, 160, 163, 163, 169, 176, 176, 185, 207, 214, 225, 225, 227, 227], "ζ = 1/8*": [17, 17, 25, 77, 77, 158, 158, 159, 168, 179, 179, 184, 203, 216, 224, 224, 227, 227], "ζ = 1/4*": [32, 32, 49, 75, 75, 150, 150, 157, 164, 178, 184, 184, 199, 218, 223, 223, 227, 227], "ζ = 3/8*": [45, 45, 68, 72, 72, 143, 143, 154, 161, 170, 187, 187, 197, 218, 222, 222, 227, 227], "ζ = 1/2": [50, 50, 70, 70, 75, 140, 140, 153, 159, 166, 188, 188, 196, 219, 221, 221, 227, 227]}}, "density_of_states": {"bin_width_cm-1": 20, "percent_of_modes": [0, 1, 3, 10, 7, 5, 5, 14, 12, 10, 18, 14]}, "mean_frequency_cm-1": 158, "mean_frequency_by_element_cm-1": {"Ca": 176, "Ni": 143, "Ge": 155}, "debye_temperature_of_the_mean_frequency_K": 304, "widest_gap_cm-1": 0, "zero_point_energy_meV_per_atom": 29.4, "vibrational_free_energy_meV_per_atom": {"50 K": 29, "100 K": 25, "200 K": 6, "298 K": -25, "600 K": -162, "1000 K": -403}, "vibrational_entropy_J_per_K_mol_atoms": {"50 K": 3.4, "100 K": 11.5, "200 K": 25.2, "298 K": 34.3, "600 K": 51.3, "1000 K": 63.9}, "isochoric_heat_capacity_J_per_K_mol_atoms": {"50 K": 7.2, "100 K": 16.3, "200 K": 22.2, "298 K": 23.6, "600 K": 24.6, "1000 K": 24.8}, "isochoric_specific_heat_at_298_K_J_per_g_K": 0.414, "mean_on_site_force_constant_N_per_m": {"Ca": 77, "Ni": 83, "Ge": 119}, "rms_displacement_along_one_axis_at_298_K_Å": {"Ca": 0.093, "Ni": 0.11, "Ge": 0.095}, "rms_displacement_along_one_axis_at_0_K_Å": {"Ca": 0.051, "Ni": 0.05, "Ge": 0.043}, "rms_displacement_by_axis_at_298_K_Å": {"Ca": {"c": 0.093, "perpendicular to c": 0.094}, "Ni": {"c": 0.099, "perpendicular to c": 0.115}, "Ge": {"c": 0.104, "perpendicular to c": 0.09}}}, "ground_state": {"method": "r²SCAN", "program": "dft", "energy_above_hull_meV_per_atom": 22, "magnetic_order": "none"}, "notes_on_the_results": {"notes": ["The zone's boundary is listed only where a wave doubles the cell. The softest mode there has 46% of its kinetic energy on Ge, 39% on Ni and 15% on Ca, and moves the atoms mostly perpendicular to c.", "The spectrum has no gap wider than 6 cm⁻¹.", "The remaining notes are on the crystal's structure and ground state.", "The crystal lies 22 meV per atom above another structure of this formula, one from Alexandria in space group P2_1/c."]}, "run_times": {"this_property": ["r²SCAN single point (6 atoms, 864 k-points): 15 s on 4 vCPUs (AMD EPYC).", "r²SCAN single point, 25 runs: from 13 s (6 atoms, 864 k-points) to 2.3 min (24 atoms, 216 k-points) on 16 vCPUs, summing to 19 min.", "phonopy, phonon spectrum and thermal properties from given force constants (6 atoms): 3 s on 4 vCPUs (AMD EPYC).", "phonopy, phonon density of states from given force constants (6 atoms): 2 s on 4 vCPUs (AMD EPYC).", "phonopy, phonon dispersion from given force constants (6 atoms): 2 s on 4 vCPUs (AMD EPYC).", "Together these used 5.1 vCPU-hours."]}}